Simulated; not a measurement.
{"formula": "DyTmAg2Te4", "space_group": "Cmm2", "property": "effective masses", "method": {"name": "r²SCAN+rVV10 without spin–orbit coupling or phonons, as the bare bands' conductivity masses, averaged over each edge's carriers at 300 K", "program": "Our DFT code and BoltzTraP2 26.3.1", "known_error": "We have no test with 4f electrons in the core, and in our tests against HSE06 with spin–orbit coupling, r²SCAN's mean masses were 8% off for the electrons of 12 semiconductors and 13% off for the holes of nine, which were mostly too light."}, "notes": ["A carrier's mass is the harmonic mean over directions.", "The distance to the next band is the least at one k-point, among the states within 0.1 eV of the edge.", "Spin–orbit coupling on its heavy atoms can change the masses markedly.", "Real 4f levels, which are left out, can lie within the gap, and then take the place of a band edge.", "Coordinates of k are in the reciprocal axes of the conventional cell.", "The remaining notes are on the crystal's structure and ground state.", "Dy and Tm are calculated as trivalent, with their 4f electrons held in the core, so those moments and levels are left out. Their PAW files are pslibrary's, regenerated with an added f projector that was set by agreement with VASP.", "Tm's empty 4f level may really lie below the conduction band, and narrow the gap.", "r²SCAN+rVV10 puts Cu's and Ag's filled d levels too high, so such a compound's gap is typically 0.6 to 1.1 eV too narrow, and can close.", "The ground state's values with spin–orbit coupling are our DFT code's without it, plus the changes that VASP finds in r²SCAN, since our DFT code can't add it with our PAW files that hold 4f electrons in the core."], "structure": {"cell": {"a": 9.99, "b": 9.996, "c": 4.594}, "sites": [["Ag", "4c", 0.25, 0.25, 0], ["Dy", "2a", 0, 0, 0.1937], ["Tm", "2b", 0, 0.5, 0.8011], ["Te", "4d", 0.2992, 0, 0.2881], ["Te", "4e", 0, 0.2046, 0.7072]], "relaxed_in": "r²SCAN+rVV10", "starting_structure": "a calculated one from the Open Quantum Materials Database"}, "values": {"electron_mass_mₑ": 0.59, "electron_masses_by_direction_mₑ": {"along c": 0.36, "along b": 0.6, "along a": 1.6}, "electron_density_of_states_mass_mₑ": 0.97, "effective_density_of_conduction_states_at_300_K_per_cm3": 2.4e+19, "conduction_bottom_at": "near k = (0, 0, 0.06)", "distance_to_the_next_conduction_band_eV": 0.08, "hole_mass_mₑ": 0.43, "hole_masses_by_direction_mₑ": {"along c": 0.35, "along b": 0.47, "along a": 0.49}, "hole_density_of_states_mass_mₑ": 0.42, "effective_density_of_valence_states_at_300_K_per_cm3": 6.8e+18, "valence_top_at": "Γ", "distance_to_the_next_valence_band_eV": 0.16}, "ground_state": {"method": "r²SCAN+rVV10", "program": "our DFT code", "energy_above_hull_meV_per_atom": 0, "magnetic_order_without_4f_moments": "none"}, "run_times": {"this_property": ["Our DFT code, r²SCAN+rVV10 single point with band energies, 2 runs (8 atoms, 48 k-points): 11 s (bands at 1 k-point) and 35 s (bands at 47 k-points) on 4 vCPUs (Intel Xeon).", "Our DFT code, r²SCAN+rVV10 single point with band energies, 5 runs (8 atoms, 48 k-points): from 10 s (bands at 245 k-points) to 27 s (bands at 223 k-points) on 16 vCPUs (Intel Xeon), summing to 94 s.", "BoltzTraP2, band interpolation and Boltzmann transport (8 atoms, 5 bands, 745 irreducible k-points): 19 s on 4 vCPUs (AMD EPYC).", "Together these used 29 vCPU-minutes."]}}